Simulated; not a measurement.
{"reaction": "W(CF3)Cl5 → WCl5 + CF3", "what": "Loss of CF3 from pentachloro(trifluoromethyl)tungsten as a radical, in the gas", "ligands": {"CF3": "trifluoromethyl"}, "about": "Each species is calculated as one uncharged molecule in vacuum, in its lowest form found, whatever its form in a real solid, liquid or vapour. Molecules are chosen to fill series, and some have never been made.", "series": ["Loss of X from WCl5X as a radical, in the gas"], "method": {"program": "The DFT code, in Gaussian basis sets, with all electrons and scalar relativity (X2C).", "structures": "Shapes, conformers and spins were searched with the learned potential OrbMol-v2. The lowest few of each spin were then relaxed in PBE0-D3(BJ), which also gave the harmonic vibrations. That used x2c-TZVPPall on C and H, and the energies' basis on other atoms.", "energies": "Single points on those structures, each with a search for lower electronic states, in x2c-TZVPPall (quadruple zeta from K on) with added diffuse functions, and with no counterpoise correction. Open shells are unrestricted, and so is a singlet where that lowers it. Each species has the spin that is lowest in ωB97M-V, which is the main method. ωB97M(2) is a double hybrid. Its second-order term can fail badly for a partly filled d shell, above all in the first row.", "CCSD(T)": "On restricted Hartree–Fock orbitals, in x2c-TZVPPall, plus MP2's change on going to x2c-QZVPPall with added diffuse functions. Hf to Hg instead have cc-pwCVTZ-PP and cc-pwCVQZ-PP, with core potentials. The valence is correlated, with any shells just under it, and the rest is frozen. It isn't extrapolated to a complete basis.", "thermal_terms": "An ideal gas at 1 bar, of rigid rotors with PBE0-D3(BJ)'s unscaled harmonic vibrations. The entropy of modes under about 100 cm⁻¹ is damped by Grimme's formula. Only one conformer counts, so entropies and free energies of floppy molecules are rough. All the methods share these terms, and the spin–orbit shift.", "charges_and_bond_orders": "Intrinsic charges and spin populations come from the DFT code's own form of intrinsic atomic orbitals, and bond orders are Wiberg–Mayer indices in similar orbitals.", "spin_orbit_coupling": "Its shift is that of self-consistent two-component PBE0, in a triple-zeta basis with spin–orbit core potentials on heavy atoms. A light degenerate radical has its first-order lowering instead, and a free F, Cl or Br atom has its hydride's shift plus that lowering (an atom's from the DFT code's built-in PBE atom)."}, "check_against_measurements": "On 30 measured transition metals' bond enthalpies (nearly all to F, Cl or methyl, and none of them to Zr or Hf), ωB97M-V is off by a mean of 18 kJ/mol (4.8%), and passes the marks that were set beforehand. Its changes between like molecules are 23% off, and 47 of the 49 clear ones have the right sign. The other methods' mean errors are PBE0-D3(BJ) 3.7%, r²SCAN-D4 6.2%, ωB97M(2) 5.3%, CCSD(T) 3.8% on 25. CCSD(T)'s leaves out 1 case with a free Cu atom or opposed spins, withheld by a rule made after this check showed that such values can be far off.", "check_of_the_search": "Of 139 random reactions that were searched again, with 2.5 times the effort and other random starts, 0 of 263 species and 2 of 32 saddles came out over 4 kJ/mol lower. The largest fall in a barrier was 41 kJ/mol (13%). The reaction enthalpies moved by a mean of 0.1 kJ/mol (0.04%). That leaves out 1 whose repeat hadn't ended.", "doubts": ["WCl5 has a degenerate ground state, whose spin–orbit lowering (about 13 kJ/mol to first order) is treated only roughly, and may be missed in part or wholly. Every method shares that error."], "products_less_reactants": {"enthalpy_at_298_K_kJ_per_mol": {"ωB97M-V": 75.5, "PBE0-D3(BJ)": 74.3, "r²SCAN-D4": 95.6, "ωB97M(2)": 94.4, "CCSD(T)": 87.3}, "agreement": "The 5 values agree on its sign. They span 21 kJ/mol, or 28% of ωB97M-V's.", "its_parts_kJ_per_mol": {"ωB97M-V electronic energy": 88.9, "spin–orbit shift": -8.6, "PBE0-D3(BJ) zero-point energy": -5.3, "heating to 298 K": 0.6}, "PBE0-D3(BJ)_entropy_at_298_K_J_per_mol_K": 182, "ωB97M-V_Gibbs_energy_at_1_bar_kJ_per_mol": {"298 K": 21, "500 K": -16, "700 K": -52}, "D3(BJ)_dispersion's_part_of_PBE0's_value_kJ_per_mol": 15.4}, "the_broken_bond_in_PBE0-D3(BJ)": {"ligand": "CF3", "distances_Å": {"W–C": 2.26}, "bond_order": 0.64, "relaxed_force_constant_N_per_m": 143, "ligand's_intrinsic_charge_e": -0.27, "ligand's_Bader_charge_e": -0.38, "electronic_energy_to_part_the_unrelaxed_fragments_kJ_per_mol": 161, "their_relaxation_afterwards_kJ_per_mol": {"the rest": -55, "the ligand": -18}}, "ceilings_on_the_rate": {"method": "A rough ceiling, as no path was searched: the equilibrium constant, times the rate at which the two products would rejoin if every collision of hard spheres 5 Å across did so, and at most kT/h. A barrier to rejoining, a change of spin or the need to line up makes the real rate lower, perhaps by powers of ten. It's the forward rate alone, in the high-pressure limit, so a small molecule at a reactor's pressure can be far slower, and a surface far faster. The rates aren't checked against measurements, and an error of 10 kJ/mol changes one 8-fold at 300 °C. The methods share their entropies, whose error can be tenfold too, and isn't in the spread.", "200 °C": {"log10_of_the_rate_per_s": {"ωB97M-V": 10.9, "PBE0-D3(BJ)": 11.1, "r²SCAN-D4": 8.7, "ωB97M(2)": 8.9, "CCSD(T)": 9.6}, "spread_across_methods_in_powers_of_ten": 2.3, "in_ωB97M-V": {"set_by": "the products' parting", "ΔH_kJ_per_mol": 73, "log10_of_the_prefactor_of_exp(−ΔH/RT)_per_s": 19.0}}, "300 °C": {"log10_of_the_rate_per_s": {"ωB97M-V": 12.3, "PBE0-D3(BJ)": 12.5, "r²SCAN-D4": 10.5, "ωB97M(2)": 10.6, "CCSD(T)": 11.3}, "spread_across_methods_in_powers_of_ten": 1.9, "in_ωB97M-V": {"set_by": "the products' parting", "ΔH_kJ_per_mol": 71, "log10_of_the_prefactor_of_exp(−ΔH/RT)_per_s": 18.8}}, "400 °C": {"log10_of_the_rate_per_s": {"ωB97M-V": 13.1, "PBE0-D3(BJ)": 13.1, "r²SCAN-D4": 11.8, "ωB97M(2)": 11.8, "CCSD(T)": 12.4}, "spread_across_methods_in_powers_of_ten": 1.4, "at the cap that kT/h sets": ["ωB97M-V", "PBE0-D3(BJ)"]}}, "species": [{"species": "W(CF3)Cl5", "name": "pentachloro(trifluoromethyl)tungsten", "formula": "CCl5F3W", "spin": "singlet", "starts_relaxed": {"by the learned potential": 16, "by DFT, until clearly higher": 2}, "in_PBE0-D3(BJ)": {"bonds_to_the_centre": [{"ligand": "CF3", "count": 1, "distances_Å": {"W–C": 2.26}, "bond_order": 0.64, "relaxed_force_constant_N_per_m": 143, "ligand's_intrinsic_charge_e": -0.27}, {"ligand": "Cl", "count": 1, "distances_Å": {"W–Cl": 2.317}, "bond_order": 0.87, "relaxed_force_constant_N_per_m": 151, "ligand's_intrinsic_charge_e": -0.26}, {"ligand": "Cl", "count": 2, "distances_Å": {"W–Cl": 2.246}, "bond_order": 1.02, "relaxed_force_constant_N_per_m": 259, "ligand's_intrinsic_charge_e": -0.16}, {"ligand": "Cl", "count": 2, "distances_Å": {"W–Cl": 2.271}, "bond_order": 0.97, "relaxed_force_constant_N_per_m": 222, "ligand's_intrinsic_charge_e": -0.21}], "angles_degrees": {"C–W–Cl": [76, 81, 108, 158], "Cl–W–Cl": [82, 87, 94, 101, 158, 176]}, "centre's_charge_e": {"intrinsic": 1.3, "Bader": 2.48}, "dipole_moment_D": 1.73, "highest_filled_level_eV": -8.59, "orbital_gap_eV": 3.54, "zero_point_energy_kJ_per_mol": 54.6, "entropy_at_298_K_J_per_mol_K": 489, "strongest_harmonic_infrared_bands_[cm⁻¹,km/mol]": [[390, 100], [399, 132], [1066, 258], [1148, 321], [1176, 130]], "atoms_Å": "W 0.000 0.000 0.000; F 0.311 -0.969 2.927; C 0.615 0.083 2.173; F -0.138 1.126 2.611; F 1.886 0.375 2.430; Cl 1.537 -1.721 0.214; Cl -1.683 -1.194 0.888; Cl -0.049 -0.732 -2.149; Cl -1.525 1.650 -0.361; Cl 1.578 1.593 -0.139"}}, {"species": "WCl5", "name": "tungsten pentachloride", "formula": "Cl5W", "spin": "doublet", "⟨S²⟩_in_ωB97M-V": 0.755, "starts_relaxed": {"by the learned potential": 16, "by DFT, until clearly higher": 6}, "in_PBE0-D3(BJ)": {"bonds_to_the_centre": [{"ligand": "Cl", "count": 2, "distances_Å": {"W–Cl": 2.3}, "bond_order": 0.88, "relaxed_force_constant_N_per_m": 226, "ligand's_intrinsic_charge_e": -0.32}, {"ligand": "Cl", "count": 2, "distances_Å": {"W–Cl": 2.233}, "bond_order": 1.04, "relaxed_force_constant_N_per_m": 250, "ligand's_intrinsic_charge_e": -0.21}, {"ligand": "Cl", "count": 1, "distances_Å": {"W–Cl": 2.219}, "bond_order": 1.07, "relaxed_force_constant_N_per_m": 264, "ligand's_intrinsic_charge_e": -0.18}], "angles_degrees": {"Cl–W–Cl": [89, 91, 116, 122, 177]}, "centre's_charge_e": {"intrinsic": 1.24, "Bader": 2.3}, "centre's_intrinsic_spin_population": 0.86, "dipole_moment_D": 0.67, "highest_filled_level_eV": -6.97, "orbital_gap_eV": 2.32, "zero_point_energy_kJ_per_mol": 17.0, "entropy_at_298_K_J_per_mol_K": 407, "strongest_harmonic_infrared_bands_[cm⁻¹,km/mol]": [[120, 22], [369, 156], [397, 149], [417, 9], [426, 81]], "atoms_Å": "W 0.000 0.000 0.000; Cl 0.737 0.326 -2.154; Cl -2.106 0.159 -0.725; Cl -0.787 -0.233 2.148; Cl 1.057 -1.947 0.122; Cl 0.979 1.917 0.596"}}, {"species": "CF3", "name": "trifluoromethyl radical", "formula": "CF3", "smiles": "F[C](F)F", "spin": "doublet", "⟨S²⟩_in_ωB97M-V": 0.752}], "run_times": ["search over shapes, conformers and spins, with the learned potential OrbMol-v2, 3 runs (4 to 10 atoms): 13 to 29 s each on 4 vCPUs (AMD EPYC).", "PBE0-D3(BJ) relaxations and vibrations, in the DFT code (10 atoms): 951 s on 8 vCPUs (AMD EPYC).", "single points in four functionals, with PBE0's charges and bond orders, in the DFT code (10 atoms): 182 s on 8 vCPUs (AMD EPYC).", "PBE0-D3(BJ) relaxations and vibrations, in the DFT code, 2 runs (4 to 6 atoms): 25 to 1,772 s each on 4 vCPUs (AMD EPYC).", "single points in four functionals, with PBE0's charges and bond orders, in the DFT code, 2 runs (4 to 6 atoms): 10 to 186 s each on 4 vCPUs (AMD EPYC).", "PBE0 single points without and with spin–orbit coupling, in the DFT code (10 atoms): 45 s on 8 vCPUs (AMD EPYC).", "CCSD(T) in a triple-zeta basis, and MP2 in a quadruple-zeta one, in the DFT code, 2 runs (6 to 10 atoms): 639 to 812 s each on 16 vCPUs (AMD EPYC).", "PBE0 single points without and with spin–orbit coupling, in the DFT code, 2 runs (4 to 6 atoms): 5 to 89 s each on 4 vCPUs (AMD EPYC).", "CCSD(T) in a triple-zeta basis, and MP2 in a quadruple-zeta one, in the DFT code (4 atoms): 17 s on 4 vCPUs (AMD EPYC).", "PBE0-D3(BJ) single points of the two unrelaxed fragments, in the DFT code (6 atoms): 59 s on 4 vCPUs (AMD EPYC)."]}